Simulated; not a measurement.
{"formula": "MgCo3MnO8", "space_group": "C2", "property": "altermagnetism and spin splitting", "method": {"name": "r²SCAN+U (U = 2.3 eV on Co and 1.7 eV on Mn)", "program": "dft", "known_error": "Its classing of a given order agreed with a second analysis for all 137 antiferromagnets in our tests, so it is as sure as the calculated order and structure."}, "notes": ["These values belong to the calculated collinear order, which may well not be the real one, and another order would have others.", "The remaining notes are on the crystal's structure and ground state.", "In our tests on oxides, the gap in r²SCAN with a U missed measured ones by 0.5 eV on average, and was about as often too wide as too narrow.", "r²SCAN+U can choose the wrong magnetic order, or give one to a crystal that really has none."], "structure": {"cell": {"a": 9.68, "b": 5.608, "c": 6.811, "beta": 134.11}, "sites": [["Mg", "2a", 0, 0, 0], ["Co", "2b", 0, 0.7515, 0.5], ["Co", "4c", 0.2395, 0.496, 0.4756], ["Mn", "2b", 0, 0.2427, 0.5], ["O", "4c", 0.0661, 0.2331, 0.2936], ["O", "4c", 0.0677, 0.7589, 0.2967], ["O", "4c", 0.1788, 0.9928, 0.7047], ["O", "4c", 0.1841, 0.4975, 0.6942]], "relaxed_in": "r²SCAN+U (U = 2.3 eV on Co and 1.7 eV on Mn)", "starting_structure": "a calculated one from the Materials Project"}, "values": {"is_altermagnet": false, "largest_spin_moment_within_a_sphere_μB": 2.63}, "ground_state": {"method": "r²SCAN+U", "program": "dft", "energy_above_hull_meV_per_atom": 79, "magnetic_order": "antiferromagnetic"}, "notes_on_the_results": {"notes": ["In the calculated order, spins are parallel out to 2.75 Å, and opposed in all of the Co1–Mn pairs at 2.85 Å. An element's sites are numbered as they come in the structure. The real crystal's pattern can be another.", "It isn't an altermagnet, since a translation takes one spin's atoms to the other's, which makes the two spins' bands the same at every k-point. None of the orders that were searched is one.", "The remaining notes are on the crystal's structure and ground state.", "Another structure of this formula, one from the Materials Project in space group Cm, lies 11 meV per atom below the crystal."]}}